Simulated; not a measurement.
{"formula": "Cs2SF6", "space_group": "P-3m1", "property": "Bader charges", "method": {"name": "r²SCAN, with Bader's analysis of the density", "program": "our DFT code", "known_error": "In our tests on over 100 crystals, our DFT code's and VASP's mean charges of an element differed by 0.01 e in the median, and by about 0.3 e at most, in perchlorates, where our DFT code's match a calculation with all the electrons."}, "notes": ["A Bader charge is not an oxidation state: in a salt it's usually smaller, and in an alloy it also counts how the atoms share the space.", "Our own script averages the atoms' charges, and gives any maximum of the density on a bond between two like atoms of a non-metal or metalloid to those atoms.", "The remaining notes are on the crystal's structure and ground state.", "The gap of a halide in r²SCAN is typically 25 to 35% too narrow, by our tests."], "caution": "The crystal's structure or ground state is in some doubt; see the notes after the results.", "values": {"mean_charges_e": {"Cs": 0.94, "S": 2.02, "F": -0.65}, "mean_basin_volumes_Å3": {"Cs": 33.4, "S": 8.0, "F": 15.2}}, "structure": {"cell": {"a": 6.17, "c": 5.035}, "sites": [["Cs", "2d", "1/3", "2/3", 0.2968], ["S", "1a", 0, 0, 0], ["F", "6i", 0.1448, 0.8552, 0.7927]], "relaxed_in": "r²SCAN", "starting_structure": "a calculated one from the Open Quantum Materials Database"}, "ground_state": {"method": "r²SCAN", "program": "our DFT code", "energy_above_hull_meV_per_atom": 65, "magnetic_order": "none"}, "notes_on_the_results": {"notes": ["The remaining notes are on the crystal's structure and ground state.", "Another structure of this formula, one from Alexandria in space group Fm-3m, lies 7 meV per atom below the crystal."]}, "run_times": {"this_property": ["Our DFT code, r²SCAN single point with Bader charges (9 atoms, 252 k-points): 14 s on 4 vCPUs (Intel Xeon)."]}}